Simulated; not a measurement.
{"formula": "NdPO4", "space_group": "P2_1/c", "property": "Bader charges", "method": {"name": "r²SCAN, with Bader's analysis of the density", "program": "our DFT code", "known_error": "In our tests on ten compounds of lanthanides with 4f in the core, our DFT code's charge on the lanthanide was 0.03 to 0.08 e higher than VASP's, and no other element's differed by more."}, "notes": ["A Bader charge is not an oxidation state: in a salt it's usually smaller, and in an alloy it also counts how the atoms share the space.", "Our own script averages the atoms' charges, and gives any maximum of the density on a bond between two like atoms of a non-metal or metalloid to those atoms.", "The remaining notes are on the crystal's structure and ground state.", "Nd is calculated as trivalent, with its 4f electrons held in the core, so their moment and levels are left out. Its PAW file is pslibrary's, regenerated with an added f projector that was set by agreement with VASP.", "The gap in r²SCAN is usually too narrow, but the 4f levels that are left out, above all Pr's and Tb's, can really lie inside a wide gap, and make the real one narrower still."], "caution": "The crystal's structure or ground state is in some doubt; see the notes after the results.", "values": {"mean_charges_e": {"Nd": 2.36, "P": 3.88, "O": -1.56}, "mean_basin_volumes_Å3": {"Nd": 15.8, "P": 2.7, "O": 13.8}}, "structure": {"cell": {"a": 6.413, "b": 6.984, "c": 8.152, "beta": 126.19}, "sites": [["Nd", "4e", 0.183, 0.1575, 0.2822], ["P", "4e", 0.3097, 0.6622, 0.1969], ["O", "4e", 0.1179, 0.6674, 0.6185], ["O", "4e", 0.1913, 0.5051, 0.2506], ["O", "4e", 0.3359, 0.6044, 0.0275], ["O", "4e", 0.4132, 0.2122, 0.1248]], "relaxed_in": "r²SCAN", "starting_structure": "a measured one from the Crystallography Open Database"}, "ground_state": {"method": "r²SCAN", "program": "our DFT code", "energy_above_hull_meV_per_atom": 0, "magnetic_order_without_4f_moments": "none"}, "notes_on_the_results": {"notes": ["The remaining notes are on the crystal's structure and ground state.", "Only estimates put some other structures of this formula higher, so one may still be lower. They rest partly on a stored DFT result in VASP's r²SCAN+D3, shifted by a fit to the scale of our DFT code's r²SCAN, and partly on a structure that a learned potential relaxed, and DFT didn't."]}, "run_times": {"this_property": ["Our DFT code, r²SCAN single point with Bader charges (24 atoms, 126 k-points): 20 s on 16 vCPUs (AMD EPYC)."]}}